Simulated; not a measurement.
{"material": "amorphous Sb₃₄Ge₂₄As₁₁Te₃₁", "family": "selector and phase-change alloys", "design": {"base": "Sb", "second": "Te", "second_percent": 31, "third": "Ge", "third_percent": 24, "fourth": "As", "fourth_percent": 11}, "nominal_atomic_percent": {"As": 11.0, "Ge": 24.0, "Sb": 34.0, "Te": 31.0}, "method": "One cell of this glass, which learned potentials quenched from the melt and DFT then relaxed. One cell's values scatter about the glass's. The melts were cooled under a load, which was chosen to bring six trial glasses near their measured densities. So fast a quench leaves more disorder than a real glass has, and the composition may really crystallise or unmix. VASP then calculated the cells in r²SCAN+rVV10 at one k-point, without spin. A cell counts as relaxed if no force is over 0.15 eV/Å. A learned potential proposes how the ions follow a strain or a field, and directions in which it slides are pinned. That can leave one cell's modulus a fifth too high. The moduli are Voigt's averages, an upper bound. Neighbours are counted within 0.4 Å of the sum of their covalent radii but not across four-membered rings, and their means are over the atoms. The mean bond length averages each kind of bond's median. The formation energy is from the elements' crystals and molecules, whose runs had their own cutoff and k-meshes, with no correction. The electrons' responses are plain r²SCAN's. The spectrum is of independent electrons on a finer mesh, with the empty bands raised by HSE06's shift. Tauc's line is fitted where α is 100,000 to 400,000 per cm. The index is at 1550 nm, from that spectrum alone. The index leaves out the defects' absorption, below the Tauc gap or under 0.25 eV in r²SCAN. A nearly gapless cell's index can be a fifth from the others'.", "check_against_measurements": {"summary": "Against measurements on chalcogenide films and glasses, this method's mean error, and its root-mean-square error in a change, were: density 3% low and 4% (32 cases, and 1 with no value); Young's modulus 14% low and 20% (32 cases); index 7% high and 11% (18 cases); dielectric constant κ 4% high and 24% (8 cases, and 2 with no value); Tauc gap 22% low and 29% (27 cases). Over amorphous materials of all sorts, they were 1% high and 2% for 50 bond lengths, and 1% high and 13% for 53 coordination numbers. Between like materials the Tauc gap did no better than predicting no change. There were too few cases to judge dielectric constant κ. No formation energy or thermal conductivity was compared.", "properties": {"density": {"bar": "met", "least_change_taken_as_resolved": "10%"}, "Young's modulus": {"bar": "missed, with an error in a change of 20%, against a bar of 13% and 44% for predicting no change", "least_change_taken_as_resolved": "22%"}, "refractive index": {"bar": "missed, with an error in a change of 11%, against a bar of 3.5% and 22% for predicting no change", "least_change_taken_as_resolved": "13%"}, "mean bond length": {"bar": "missed, with an error in a change of 2.7% among films, against a bar of 2% and 22% for predicting no change", "least_change_taken_as_resolved": "4%"}, "mean coordination number": {"bar": "missed, with an error in a change of 13% (15% among films), against a bar of 10% and 69% for predicting no change", "least_change_taken_as_resolved": "17%"}}, "failed": {"Tauc gap, between like materials": "an error in a change of 29%, against a bar of 9% and 24% for predicting no change"}}, "atoms_in_the_cell": {"As": 11, "Ge": 23, "Sb": 33, "Te": 30}, "density_g_per_cm3": 5.779, "youngs_modulus_gpa": 33.807, "mean_coordination": 3.155, "mean_bond_length_angstrom": 2.759, "formation_energy_ev_per_atom": 0.087, "refractive_index": 5.563, "tauc_gap_ev": 0.313, "bulk_modulus_gpa": 24.433, "shear_modulus_gpa": 13.316, "hse06_gap_between_levels_at_gamma_ev": 0.535, "failures": ["It gave no response to a field. Its gap in r²SCAN is under 0.25 eV, which is too narrow for a finite field."], "structure_from_the_learned_potential": {"cubic_cell_side_angstrom": 14.268, "positions_angstrom": {"As": [[11.197, 0.774, 1.829], [4.875, 6.417, 13.604], [6.253, 5.865, 3.045], [3.578, 2.944, 1.087], [13.328, 12.26, 4.202], [8.374, 5.967, 1.777], [1.475, 7.556, 12.145], [13.607, 7.213, 3.466], [9.357, 1.581, 5.243], [12.058, 0.797, 12.155], [6.764, 13.795, 10.446]], "Ge": [[12.696, 9.297, 2.619], [13.407, 12.653, 9.929], [12.419, 7.322, 8.376], [13.429, 13.468, 13.505], [5.387, 11.922, 9.387], [5.016, 1.228, 9.705], [11.386, 10.696, 4.282], [13.393, 6.724, 12.028], [11.981, 2.176, 14.174], [10.191, 13.542, 12.85], [6.27, 8.098, 7.365], [5.257, 4.729, 1.074], [3.15, 5.75, 11.957], [10.161, 1.874, 9.08], [7.142, 4.5, 10.128], [13.979, 12.937, 6.42], [6.15, 3.023, 8.34], [11.841, 1.692, 5.469], [6.803, 5.429, 12.428], [8.461, 2.652, 7.373], [8.988, 13.824, 9.332], [7.225, 9.006, 2.658], [9.495, 7.891, 2.838]], "Sb": [[0.721, 8.607, 5.318], [5.277, 11.257, 5.09], [7.517, 14.217, 13.024], [3.09, 13.855, 12.678], [0.011, 2.164, 8.488], [6.339, 3.529, 4.345], [10.648, 4.465, 14.033], [2.614, 8.647, 0.26], [2.138, 8.586, 9.633], [11.466, 12.567, 0.819], [8.72, 6.535, 9.383], [1.965, 3.364, 11.639], [8.413, 11.223, 1.648], [5.791, 8.75, 11.492], [13.411, 0.816, 3.427], [1.24, 0.26, 0.559], [11.094, 4.973, 8.763], [5.374, 0.95, 1.691], [12.886, 6.224, 0.343], [2.363, 4.749, 5.839], [4.411, 6.77, 9.804], [8.545, 2.143, 2.698], [3.6, 0.233, 3.942], [10.301, 4.405, 2.659], [3.213, 7.395, 4.482], [11.248, 6.832, 4.726], [3.571, 13.788, 8.158], [9.682, 13.179, 5.013], [4.474, 2.078, 12.22], [3.506, 3.085, 3.733], [6.647, 11.543, 13.672], [1.519, 11.027, 3.838], [4.355, 12.655, 0.745]], "Te": [[8.833, 2.765, 11.185], [3.757, 10.863, 11.213], [11.076, 8.494, 0.679], [7.267, 13.079, 3.414], [8.388, 12.244, 7.31], [7.256, 9.871, 9.285], [10.152, 11.949, 10.78], [5.446, 0.489, 6.058], [0.221, 2.921, 0.317], [0.431, 11.111, 8.069], [5.121, 4.946, 6.713], [12.97, 3.989, 6.037], [2.518, 3.509, 8.854], [11.979, 14.24, 7.5], [8.854, 5.09, 6.501], [12.206, 8.599, 10.657], [3.885, 9.369, 6.99], [1.232, 0.831, 6.182], [0.467, 10.45, 1.244], [7.3, 3.471, 14.159], [0.632, 6.52, 8.152], [2.264, 6.366, 1.826], [1.17, 0.194, 10.21], [14.027, 3.701, 3.265], [4.287, 9.837, 2.792], [14.106, 11.348, 12.181], [7.598, 9.577, 5.258], [8.709, 7.178, 12.261], [12.937, 4.357, 10.99], [11.32, 9.061, 6.58]]}}, "structure_relaxed_by_dft": {"cubic_cell_side_angstrom": 14.377, "positions_angstrom": {"As": [[11.434, 0.672, 1.882], [4.868, 6.385, 13.682], [6.349, 5.968, 3.027], [3.608, 3.017, 1.266], [13.687, 12.276, 4.175], [8.526, 6.069, 1.812], [1.513, 7.62, 12.254], [13.76, 7.344, 3.572], [9.428, 1.651, 5.174], [12.177, 0.867, 12.236], [6.701, 13.801, 10.544]], "Ge": [[12.897, 9.425, 2.621], [13.34, 12.869, 10.021], [12.534, 7.352, 8.445], [13.533, 13.56, 13.538], [5.25, 11.818, 9.501], [5.032, 1.218, 9.778], [11.671, 10.847, 4.393], [13.566, 6.699, 12.106], [12.145, 2.122, 14.336], [10.272, 13.727, 12.912], [6.126, 8.183, 7.776], [5.344, 4.754, 1.099], [3.161, 5.776, 12.009], [10.14, 1.842, 9.019], [7.167, 4.446, 10.153], [14.044, 13.013, 6.442], [6.046, 3.089, 8.321], [11.987, 1.732, 5.24], [6.853, 5.408, 12.472], [8.369, 2.61, 7.294], [8.904, 13.928, 9.372], [7.468, 9.157, 2.479], [9.696, 8.001, 2.864]], "Sb": [[0.92, 8.716, 5.354], [5.436, 11.095, 5.058], [7.587, 0.093, 13.023], [3.17, 14.124, 12.689], [14.205, 2.266, 8.584], [6.637, 3.733, 4.45], [10.798, 4.447, 14.189], [2.806, 8.588, 0.285], [2.174, 8.771, 9.761], [11.554, 12.658, 0.716], [8.72, 6.513, 9.337], [2.065, 3.343, 11.661], [8.492, 11.597, 1.708], [5.929, 8.877, 11.928], [13.736, 0.743, 3.302], [1.254, 0.205, 0.59], [11.143, 4.983, 8.756], [5.294, 0.837, 1.712], [12.999, 6.26, 0.338], [2.393, 4.812, 5.815], [4.52, 7.043, 10.009], [8.442, 2.14, 2.665], [3.413, 0.313, 3.952], [10.338, 4.333, 2.71], [3.32, 7.357, 4.421], [11.391, 6.938, 4.792], [3.318, 13.87, 8.472], [9.705, 13.357, 5.157], [4.636, 2.164, 12.25], [3.815, 3.135, 3.899], [6.788, 11.767, 13.769], [1.8, 11.058, 3.737], [4.337, 12.715, 0.557]], "Te": [[8.914, 2.745, 11.197], [3.737, 10.842, 11.511], [11.275, 8.533, 0.678], [7.128, 13.129, 3.592], [8.36, 12.284, 7.37], [7.281, 9.98, 9.671], [10.216, 12.099, 10.869], [5.158, 14.363, 6.17], [0.303, 2.891, 0.263], [0.254, 11.248, 8.199], [4.997, 5.252, 6.897], [13.1, 3.99, 6.04], [2.415, 3.517, 8.838], [11.88, 14.284, 7.248], [8.863, 5.139, 6.568], [12.371, 8.604, 10.755], [3.947, 9.823, 7.373], [1.246, 0.792, 6.478], [0.601, 10.53, 1.216], [7.352, 3.544, 14.287], [0.658, 6.676, 8.113], [2.198, 6.414, 1.944], [0.976, 0.398, 10.459], [14.13, 3.663, 3.153], [4.451, 9.84, 2.588], [14.119, 11.43, 12.162], [7.581, 9.267, 5.22], [8.722, 7.214, 12.316], [12.998, 4.369, 11.003], [11.438, 9.139, 6.68]]}}, "run_times": ["melt and quench on a learned NEP in LAMMPS, and an anneal on PET-MAD-S 1.6, 6 runs (97 to 103 atoms): 742 to 924 s each on 4 vCPUs (AMD EPYC, Intel Xeon).", "r²SCAN+rVV10 relaxation in VASP, 6 runs (97 to 103 atoms): 680 to 1,722 s each on 16 vCPUs (AMD EPYC, Intel Xeon).", "r²SCAN response to a field in VASP, with no result, 3 runs: 75 to 87 s each on 16 vCPUs (AMD EPYC, Intel Xeon).", "r²SCAN+rVV10 elastic constants in VASP, 6 runs (97 to 103 atoms): 639 to 1,119 s each on 16 vCPUs (AMD EPYC, Intel Xeon).", "HSE06 levels in VASP, 4 runs (97 to 103 atoms): 90 to 231 s each on 16 vCPUs (AMD EPYC, Intel Xeon).", "r²SCAN optical spectrum in VASP, 4 runs (97 to 103 atoms): 385 to 711 s each on 16 vCPUs (AMD EPYC, Intel Xeon).", "r²SCAN response to a field in VASP (103 atoms): 4,588 s on 16 vCPUs (AMD EPYC).", "r²SCAN+rVV10 force constants in VASP (103 atoms): 637 s on 16 vCPUs (Intel Xeon)."]}